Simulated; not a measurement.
{"case": "C in place of As at the interface of Pd(001) on GaAs(001)", "method": "The results below are calculated by density functional theory, and not measured. Each follows the name of its functional. The learned potential PET-MAD relaxed 63 starting structures. From its lowest and displacements of the best, r²SCAN in our DFT code (PAW, 500 eV, Gaussian smearing of 0.1 eV) relaxed 12 to 0.02 eV/Å on a shifted 3×3 k-mesh, and gave the listed sites' values on 5×5. The slab has a dipole correction. Its two ends are held, at the distance that PET-MAD's relaxation or else the clean cell gave, unless r²SCAN's stress across it was over 0.3 GPa and so reset that. HSE06, also in our DFT code, ran on the whole cell at r²SCAN's structures. Its value is its difference from r²SCAN on 2×2, added to r²SCAN's. Taking that on 2×2 with another shift instead moves the energies and shifts that are given by up to 0.03 eV. For 3 of HSE06's sites our DFT code warned that a state with a gap or unpaired electrons might lie lower, which wasn't pursued. Band edges are the bulk crystal's in the same functional, placed in the cell by the potential at its atoms. For the lower density, only each region's lowest site, and any undistorted rival of a distorted one, were relaxed again by r²SCAN in a wider cell, with spin where they had it and values on 3×3. The meshes leave a change of under about 0.03 eV between the densities unresolved. A site has spin only where a moment is given. Nothing has spin–orbit coupling.", "check_against_measurements": "Too few measurements were found to check this method on compounds: r²SCAN missed 5 measured shifts of the barrier, all but one by hydrogen at an unknown density, by 0.06 eV (root mean square), against 0.14 eV for guessing no change. At contacts on Si and Ge the same method failed its checks of both segregation energies and shifts. No measurement tested a segregation or partition energy at a contact on a compound, which site is lowest, the barriers themselves, or any value in HSE06 or at the lower density.", "numerical_checks": "In 24 cases at contacts, r²SCAN single points in VASP came within 0.08 eV of our DFT code's for one segregation energy each and any shift, and a finer k-mesh moved those by up to 0.04 eV. A longer search found no lower site for that energy but for a form of Se in Si that only a dense sheet can take. A slab thinner by a fifth moved four dopants' energies at one contact by up to 0.07 eV from the semiconductor's interior and 0.13 eV from the metal's.", "limits": "This is one ordered interface at 0 K, with one dopant atom in each cell. It has no steps, dislocations, vacancies, clusters or second phases, which can dominate a real sample, and nothing tests whether so much of the dopant would dissolve.", "interface": "Calculated figures here are r²SCAN's, unless another method is named. Pd (fcc, space group Fm-3m, with a = 3.91 Å before straining) is laid with its (001) face on GaAs(001), and its [1 0 0] direction along the semiconductor's [1 1 0]. The semiconductor has r²SCAN's own lattice, and the contact is strained to fit it, by +2.5% both along that direction and across it. This orientation was picked because it fits a small cell, and needn't be the one in which a real film grows. The GaAs ends in a plane of 4 Ga. The next plane has 8 Pd, and the one over it 8 Pd. The bonds from the semiconductor to the contact, up to 1.2 times the sum of the covalent radii, are 16 Ga–Pd of 2.49 to 2.51 Å and 2 As–Pd of 2.73 Å. The slab has 30 Å of the semiconductor under 15 Å of the contact. The contact's far face is held on the strained crystal's sites, and is bare. The clean slab is calculated without spin, though r²SCAN would give the contact moments of up to 0.5 μB an atom, which the real metal lacks. Hydrogen closes 6 of the 8 bonds of the semiconductor's far face, and lone pairs fill the rest. The learned potential PET-MAD searched over where each crystal ends and how the two lie, with single atoms of Pd added or removed, and r²SCAN relaxed 3 of its lowest structures. The lowest that stayed abrupt was taken, with chemical potentials in the middle of their range. Short anneals with that potential then found no lower arrangement of the same atoms. The search may have missed a lower structure, and kept only abrupt ones, so any mixing or further reaction of the two crystals is left out. The structure wasn't compared with a measured one.", "definitions": "The segregation energy is that of the cell with C on the lowest site found at the interface, less that with it on the lowest found in one side's interior, both in place of As. It is negative where the dopant prefers the interface, which reaches from about 5.2 Å under the boundary to 3.6 Å over it. The boundary is the height at which GaAs, below, meets Pd. The energies in sites count from that lowest site at the interface. Every cell is neutral and has one dopant, so in an interior too the dopants form a sheet. Its carriers can pass to the other side, 1 to 2 nm away, so that reference isn't a bulk crystal's at a set Fermi level. The shift is the doped cell's barrier for electrons less the clean cell's, from the electrostatic potential at the deep atoms of each side, so that it includes any band bending in the first 1 to 2 nm. The barrier for holes changes by as much the other way. A barrier lies between the Fermi level and a band edge of bulk GaAs, and is negative where the Fermi level is in that band. It wasn't tried in place of Ga or Pd or as an interstitial, where it may lie lower.", "warnings": ["HSE06 had a coarse k-mesh here, on which other contacts' shifts were up to about 0.1 eV off.", "Some of these results are doubtful; see the notes after them."], "dopant_density_in_1e14_per_cm2": 1.56, "segregation_energy_eV": {"from the interior of GaAs": {"r2SCAN": -0.73, "HSE06": -0.91}}, "electron_barrier_shift_eV": {"r2SCAN": 0.16, "HSE06": 0.19}, "lowest_site_at_the_interface": {"relaxed_in": "r2SCAN", "place": "the second atomic layer of GaAs", "sort": "in place of As", "height_over_the_boundary_A": -2.3, "neighbours": "4 Ga at 2.01 to 2.04 Å", "replaces_atom": 81}, "barriers_eV": {"r2SCAN": {"clean": {"for electrons": 0.55, "for holes": 0.41}, "doped": {"for electrons": 0.71, "for holes": 0.25}}, "HSE06": {"clean": {"for electrons": 0.79, "for holes": 0.56}, "doped": {"for electrons": 0.98, "for holes": 0.37}}}, "at_a_lower_density_in_r2SCAN": {"dopant_density_in_1e14_per_cm2": 0.78, "segregation_energy_eV": {"from the interior of GaAs": -0.63}, "electron_barrier_shift_eV": 0.04, "neighbours_at_the_interface": "4 Ga at 1.99 to 2.03 Å"}, "sites": [{"relaxed_in": "r2SCAN", "place": "the interior of GaAs", "sort": "in place of As", "height_over_the_boundary_A": -16.4, "neighbours": "4 Ga at 2.05 Å", "replaces_atom": 38, "counts_as_the_interface": false, "energy_eV": {"r2SCAN": 0.73, "HSE06": 0.91}, "raises_the_upper_ends_levels_against_the_lowers_by_eV": {"r2SCAN": -0.5}}, {"relaxed_in": "r2SCAN", "place": "the eighth atomic layer of GaAs", "sort": "in place of As", "height_over_the_boundary_A": -10.7, "neighbours": "4 Ga at 2.05 to 2.06 Å", "replaces_atom": 42, "counts_as_the_interface": false, "energy_eV": {"r2SCAN": 0.62}, "raises_the_upper_ends_levels_against_the_lowers_by_eV": {"r2SCAN": -0.43}}, {"relaxed_in": "r2SCAN", "place": "the fourth atomic layer of GaAs", "sort": "in place of As", "height_over_the_boundary_A": -5.1, "neighbours": "4 Ga at 2.04 to 2.06 Å", "replaces_atom": 79, "counts_as_the_interface": true, "energy_eV": {"r2SCAN": 0.34, "HSE06": 0.43}, "electron_barrier_shift_eV": {"r2SCAN": 0.41, "HSE06": 0.53}}, {"relaxed_in": "r2SCAN", "place": "the second atomic layer of GaAs", "sort": "in place of As", "height_over_the_boundary_A": -2.3, "neighbours": "4 Ga at 2.01 to 2.04 Å", "replaces_atom": 81, "counts_as_the_interface": true, "energy_eV": {"r2SCAN": 0.0, "HSE06": 0.0}, "electron_barrier_shift_eV": {"r2SCAN": 0.16, "HSE06": 0.19}}], "change_in_an_electrons_potential_energy": {"about": "In r²SCAN, with the dopant on that lowest site: the median over the other atoms in slices of 4 Å, against the deep atoms of GaAs.", "height_over_the_boundary_A": [-30, -26, -22, -18, -14, -10, -6, -2, 2, 6, 9, 14], "eV": [0.0, 0.0, 0.0, 0.0, 0.0, 0.0, 0.04, -0.02, -0.15, -0.16, -0.16, -0.16]}, "structures": {"about": "Cartesian positions in Å, both relaxed in r²SCAN. The doped one has the lowest site at the interface, and began from PET-MAD's relaxed structure. Atoms count from 1.", "cell": [[8.0141, 0.0, 0.0], [0.0, 8.0141, 0.0], [0.0, 0.0, 60.3954]], "boundary_z": 38.11, "held_atoms": [1, 2, 8, 9, 15, 16, 22, 23, 29, 30, 31, 32, 33, 34, 123, 124, 129, 130, 135, 136, 141, 142, 147, 148, 153, 154, 159, 160, 165, 166], "clean": ["As 1.993 0.056 7.398", "Ga 4.170 4.029 9.005", "As 3.997 6.028 10.418", "Ga 6.000 1.987 11.835", "As 6.000 4.011 13.237", "Ga 8.012 0.005 14.670", "As 8.003 2.008 16.088", "As 1.992 3.876 7.787", "Ga 3.823 0.022 9.005", "As 3.997 2.021 10.418", "Ga 6.000 6.035 11.837", "As 6.000 0.005 13.268", "Ga 7.995 4.012 14.670", "As 8.003 6.015 16.088", "As 6.001 7.883 7.787", "Ga 7.829 4.029 9.005", "As 8.004 6.028 10.418", "Ga 1.993 2.028 11.837", "As 1.993 4.012 13.269", "Ga 3.988 0.005 14.670", "As 3.997 2.009 16.088", "As 6.000 4.062 7.398", "Ga 0.164 0.022 9.005", "As 8.004 2.021 10.418", "Ga 1.993 5.994 11.836", "As 1.993 0.004 13.238", "Ga 4.006 4.012 14.670", "As 3.997 6.016 16.088", "H 1.991 6.561 7.277", "H 1.995 4.652 6.500", "H 1.991 2.508 7.155", "H 6.002 6.514 7.157", "H 6.001 0.644 6.500", "H 6.000 2.554 7.277", "Ga 1.993 6.013 17.504", "As 1.993 0.005 18.920", "Ga 3.997 4.012 20.340", "As 3.995 6.015 21.758", "Ga 6.001 2.008 23.172", "As 6.001 4.011 24.589", "Ga 8.000 0.004 26.012", "As 7.997 2.008 27.430", "Ga 1.994 6.014 28.832", "As 1.994 0.004 30.244", "Ga 3.975 4.011 31.685", "Ga 1.993 2.011 17.505", "As 1.993 4.012 18.924", "Ga 3.995 0.005 20.340", "As 3.995 2.008 21.758", "Ga 6.001 6.015 23.173", "As 6.001 0.004 24.589", "Ga 7.999 4.011 26.012", "As 7.997 6.015 27.430", "Ga 1.994 2.008 28.832", "As 1.994 4.011 30.244", "Ga 3.975 0.004 31.685", "Ga 6.000 6.018 17.506", "As 6.000 0.005 18.926", "Ga 8.004 4.012 20.340", "As 8.006 6.015 21.758", "Ga 1.994 2.008 23.179", "As 1.994 4.011 24.599", "Ga 4.002 0.004 26.012", "As 4.005 2.008 27.430", "Ga 6.001 6.015 28.863", "As 6.001 0.004 30.288", "Ga 0.013 4.011 31.685", "Ga 6.000 2.006 17.506", "As 6.000 4.012 18.922", "Ga 8.006 0.005 20.340", "As 8.006 2.008 21.758", "Ga 1.994 6.015 23.179", "As 1.994 0.004 24.598", "Ga 4.002 4.011 26.012", "As 4.005 6.015 27.430", "Ga 6.001 2.008 28.863", "As 6.001 4.011 30.288", "Ga 0.013 0.004 31.685", "As 3.958 6.014 33.103", "Ga 6.001 2.007 34.446", "As 6.001 4.011 35.834", "Ga 7.901 0.003 37.393", "Pd 1.994 4.010 38.749", "Pd 0.041 4.011 40.828", "Pd 6.001 4.011 42.706", "Pd 7.985 2.007 38.900", "Pd 6.001 2.007 40.862", "Pd 3.982 2.007 42.709", "As 3.958 2.007 33.103", "Ga 6.001 6.014 34.446", "As 6.001 0.004 35.834", "Ga 7.901 4.011 37.393", "Pd 1.994 0.004 38.749", "Pd 0.041 0.004 40.828", "Pd 6.001 0.004 42.706", "Pd 7.985 6.014 38.901", "Pd 6.001 6.014 40.862", "Pd 3.982 6.014 42.709", "As 0.030 6.014 33.103", "Ga 1.994 2.007 34.602", "As 1.994 4.011 36.028", "Ga 4.101 0.003 37.393", "Pd 6.001 4.011 38.994", "Pd 3.948 4.011 40.828", "Pd 1.994 4.011 42.726", "Pd 4.018 2.007 38.900", "Pd 1.994 2.007 40.792", "Pd 0.006 2.007 42.709", "As 0.030 2.007 33.103", "Ga 1.994 6.014 34.602", "As 1.994 0.004 36.028", "Ga 4.101 4.011 37.393", "Pd 6.001 0.004 38.994", "Pd 3.948 0.004 40.828", "Pd 1.994 0.004 42.726", "Pd 4.018 6.014 38.901", "Pd 1.994 6.014 40.792", "Pd 0.006 6.014 42.709", "Pd 8.005 4.010 44.576", "Pd 6.001 4.010 46.434", "Pd 4.000 4.010 48.311", "Pd 1.995 4.010 50.174", "Pd 8.005 4.010 52.024", "Pd 6.000 4.010 53.895", "Pd 6.001 2.007 44.566", "Pd 4.003 2.007 46.442", "Pd 1.994 2.007 48.308", "Pd 8.005 2.006 50.171", "Pd 6.001 2.006 52.024", "Pd 3.997 2.006 53.895", "Pd 8.005 0.003 44.576", "Pd 6.001 0.003 46.434", "Pd 4.000 0.003 48.311", "Pd 1.995 0.003 50.174", "Pd 8.005 0.003 52.024", "Pd 6.000 0.003 53.895", "Pd 6.001 6.014 44.566", "Pd 4.003 6.014 46.442", "Pd 1.994 6.014 48.308", "Pd 8.005 6.014 50.171", "Pd 6.001 6.013 52.024", "Pd 3.997 6.013 53.895", "Pd 3.998 4.010 44.576", "Pd 1.994 4.010 46.443", "Pd 8.003 4.010 48.311", "Pd 6.002 4.010 50.176", "Pd 3.998 4.010 52.024", "Pd 1.993 4.010 53.895", "Pd 1.994 2.007 44.590", "Pd 8.000 2.007 46.442", "Pd 6.002 2.007 48.309", "Pd 3.998 2.006 50.171", "Pd 1.994 2.006 52.024", "Pd 8.004 2.006 53.895", "Pd 3.998 0.003 44.576", "Pd 1.994 0.003 46.443", "Pd 8.003 0.003 48.311", "Pd 6.002 0.003 50.176", "Pd 3.998 0.003 52.024", "Pd 1.993 0.003 53.895", "Pd 1.994 6.014 44.590", "Pd 8.000 6.014 46.442", "Pd 6.002 6.014 48.309", "Pd 3.998 6.014 50.171", "Pd 1.994 6.013 52.024", "Pd 8.004 6.013 53.895"], "doped": ["As 1.993 0.056 7.635", "Ga 4.170 4.029 9.242", "As 3.997 6.028 10.657", "Ga 6.001 1.988 12.076", "As 6.001 4.011 13.481", "Ga 8.013 0.006 14.915", "As 8.005 2.009 16.334", "As 1.992 3.876 8.024", "Ga 3.823 0.022 9.242", "As 3.997 2.021 10.657", "Ga 6.000 6.035 12.078", "As 6.001 0.005 13.511", "Ga 7.996 4.013 14.915", "As 8.004 6.016 16.334", "As 6.001 7.883 8.024", "Ga 7.829 4.029 9.242", "As 8.004 6.028 10.657", "Ga 1.994 2.028 12.078", "As 1.994 4.012 13.511", "Ga 3.988 0.006 14.915", "As 3.997 2.009 16.334", "As 6.000 4.062 7.635", "Ga 0.164 0.022 9.242", "As 8.004 2.021 10.657", "Ga 1.993 5.994 12.076", "As 1.994 0.004 13.480", "Ga 4.006 4.013 14.915", "As 3.997 6.016 16.334", "H 1.991 6.561 7.514", "H 1.995 4.652 6.737", "H 1.991 2.508 7.392", "H 6.002 6.514 7.394", "H 6.001 0.644 6.737", "H 6.000 2.554 7.514", "Ga 1.994 6.014 17.754", "As 1.994 0.005 19.173", "Ga 3.999 4.012 20.591", "As 3.999 6.014 22.012", "Ga 6.001 2.012 23.433", "As 6.002 4.012 24.860", "Ga 8.005 0.005 26.264", "As 8.008 2.000 27.691", "Ga 1.995 6.034 29.117", "As 1.994 0.005 30.576", "Ga 3.990 4.012 31.917", "Ga 1.994 2.011 17.754", "As 1.994 4.012 19.174", "Ga 3.997 0.005 20.594", "As 3.999 2.010 22.012", "Ga 6.001 6.012 23.433", "As 6.002 0.005 24.847", "Ga 8.009 4.012 26.279", "As 8.008 6.024 27.691", "Ga 1.995 1.989 29.117", "As 1.995 4.012 30.500", "Ga 4.023 0.005 31.985", "Ga 6.001 6.019 17.754", "As 6.001 0.005 19.176", "Ga 8.004 4.012 20.591", "As 8.004 6.014 22.012", "Ga 1.994 2.010 23.430", "As 1.995 4.012 24.853", "Ga 3.998 0.005 26.264", "As 3.995 2.000 27.691", "Ga 6.002 6.019 29.104", "As 6.002 0.005 30.532", "Ga 0.000 4.012 31.917", "Ga 6.001 2.006 17.753", "As 6.001 4.012 19.170", "Ga 8.005 0.005 20.594", "As 8.004 2.010 22.012", "Ga 1.994 6.014 23.430", "As 1.995 0.005 24.846", "Ga 3.994 4.012 26.279", "As 3.995 6.024 27.691", "Ga 6.002 2.004 29.104", "As 6.002 4.012 30.509", "Ga -0.034 0.005 31.985", "As 4.032 5.983 33.370", "Ga 6.002 2.324 34.856", "C 6.002 4.012 35.943", "Ga 7.990 0.002 37.438", "Pd 1.994 4.011 38.680", "Pd 0.080 4.011 40.857", "Pd 6.001 4.011 42.676", "Pd 7.986 2.077 38.864", "Pd 6.001 1.948 40.849", "Pd 3.983 1.989 42.700", "As 4.032 2.040 33.370", "Ga 6.002 5.699 34.857", "As 6.001 0.005 36.012", "Ga 7.577 4.011 37.242", "Pd 1.994 0.004 38.830", "Pd 0.009 0.004 40.786", "Pd 6.001 0.004 42.722", "Pd 7.986 5.945 38.865", "Pd 6.001 6.073 40.849", "Pd 3.983 6.032 42.699", "As -0.042 5.983 33.371", "Ga 1.995 2.062 34.724", "As 1.995 4.012 36.214", "Ga 4.012 0.003 37.439", "Pd 6.001 4.011 39.152", "Pd 3.909 4.011 40.858", "Pd 1.994 4.011 42.744", "Pd 4.016 2.077 38.864", "Pd 1.994 2.014 40.779", "Pd 0.005 1.989 42.700", "As -0.042 2.041 33.371", "Ga 1.995 5.962 34.724", "As 1.995 0.005 36.056", "Ga 4.426 4.011 37.241", "Pd 6.001 0.004 38.848", "Pd 3.979 0.004 40.785", "Pd 1.994 0.004 42.703", "Pd 4.016 5.945 38.865", "Pd 1.994 6.007 40.779", "Pd 0.005 6.032 42.699", "Pd 8.000 4.011 44.562", "Pd 6.001 4.010 46.426", "Pd 3.999 4.010 48.308", "Pd 1.994 4.010 50.173", "Pd 8.005 4.010 52.024", "Pd 6.000 4.010 53.895", "Pd 6.001 2.010 44.563", "Pd 4.002 2.010 46.440", "Pd 1.994 2.009 48.306", "Pd 8.005 2.007 50.170", "Pd 6.001 2.006 52.024", "Pd 3.997 2.006 53.895", "Pd 8.007 0.003 44.581", "Pd 6.001 0.003 46.434", "Pd 4.000 0.003 48.309", "Pd 1.994 0.003 50.175", "Pd 8.005 0.003 52.024", "Pd 6.000 0.003 53.895", "Pd 6.001 6.011 44.563", "Pd 4.002 6.010 46.440", "Pd 1.994 6.011 48.306", "Pd 8.005 6.013 50.170", "Pd 6.001 6.013 52.024", "Pd 3.997 6.013 53.895", "Pd 4.002 4.011 44.562", "Pd 1.994 4.010 46.431", "Pd 8.004 4.010 48.308", "Pd 6.001 4.010 50.178", "Pd 3.998 4.010 52.024", "Pd 1.993 4.010 53.895", "Pd 1.994 1.999 44.586", "Pd 8.000 2.010 46.440", "Pd 6.001 2.009 48.307", "Pd 3.998 2.007 50.170", "Pd 1.994 2.006 52.024", "Pd 8.004 2.006 53.895", "Pd 3.996 0.003 44.582", "Pd 1.994 0.003 46.444", "Pd 8.003 0.003 48.309", "Pd 6.001 0.003 50.173", "Pd 3.998 0.003 52.024", "Pd 1.993 0.003 53.895", "Pd 1.994 6.022 44.586", "Pd 8.000 6.010 46.440", "Pd 6.001 6.012 48.307", "Pd 3.998 6.013 50.170", "Pd 1.994 6.013 52.024", "Pd 8.004 6.013 53.895"]}, "notes_on_the_results": {"warnings": ["On some of the other sites r²SCAN's Fermi level reaches a band edge, which limits their shifts.", "In r²SCAN a site about halfway to the interior of GaAs differs from the like site there by −0.11 eV, so that reference depends on its depth or its neighbours."]}, "run_times": ["r²SCAN relaxation in our DFT code, 13 runs (166 atoms): 561 to 1,638 s each on 16 vCPUs (AMD EPYC).", "search of the dopant's sites with the learned potential PET-MAD (166 atoms): 227 s on 16 vCPUs (AMD EPYC).", "r²SCAN single point in our DFT code, 10 runs (166 to 332 atoms): 336 to 1,628 s each on 32 vCPUs (AMD EPYC).", "HSE06 single point in our DFT code, 6 runs (166 atoms): 487 to 616 s each on 32 vCPUs (AMD EPYC).", "r²SCAN single point in our DFT code, 8 runs (166 atoms): 162 to 377 s each on 16 vCPUs (AMD EPYC).", "run in our DFT code that needed a larger machine, 3 runs (166 to 332 atoms): 347 to 479 s each on 32 vCPUs (AMD EPYC).", "HSE06 single point in our DFT code, 2 runs (166 atoms): 497 to 499 s each on 60 vCPUs (Intel Xeon).", "run in our DFT code that needed a larger machine, 2 runs (166 to 332 atoms): 248 to 799 s each on 60 vCPUs (AMD EPYC, Intel Xeon).", "r²SCAN relaxation in our DFT code, 3 runs (332 atoms): 594 to 1,012 s each on 32 vCPUs (AMD EPYC).", "r²SCAN single point in our DFT code (332 atoms): 554 s on 60 vCPUs (AMD EPYC).", "r²SCAN band edges of a bulk crystal in our DFT code, 2 runs (2 atoms): 5 to 7 s each on 16 vCPUs (AMD EPYC).", "HSE06 band edges of a bulk crystal in our DFT code (2 atoms): 8 s on 16 vCPUs (AMD EPYC)."]}